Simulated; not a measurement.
{"formula": "SrCd2P2", "space_group": "P-3m1", "property": "relaxed structure and formation energy", "method": {"name": "r²SCAN", "program": "dft", "known_error": "On compounds other than oxides and halides in our tests, it missed measured formation enthalpies by 0.06 eV per atom and volumes by 1.6% on average. Its competing phases and elements may have used any of our builds. Put on one zero, their energies agreed within 0.13 meV per atom in nine of ten, but about one magnetic run in fifty ended in another state."}, "notes": ["A learned potential took the relaxation's first steps, and DFT finished it. No distortion of lower symmetry was looked for, except any that an order of spins or orbitals brings, so the crystal may be unstable against one.", "The hull is built from a list of measured and predicted phases of these elements, in the same method. Most of those were relaxed by a learned potential and then loosely by DFT, which in a few left the potential's cell as it was.", "The formation energy is relative to fcc Sr (ferromagnetic in r²SCAN, unlike the real metal; the moments lower that metal by about 8 meV per Sr atom), hcp Cd and black P (measured enthalpies usually start from red P or else from white P, which lies higher).", "Our list of phases has no other structure of this formula, so none was compared.", "The gap in r²SCAN is typically 20 to 30% too narrow, by our tests."], "values": {"formation_energy_eV_per_atom": -0.752, "energy_above_hull_meV_per_atom": 0, "cohesive_energy_eV_per_atom": 2.89, "band_gap_eV": 1.22, "gap_is_direct": true, "least_direct_gap_eV": 1.22, "density_g_per_cm3": 5.18, "volume_Å3_per_atom": 23.99, "magnetic_order": "none", "dimensions_of_bonding": 3, "is_polar": false, "nearest_neighbours_Å": {"Cd–P": 2.64, "Sr–P": 3.13}, "neighbours": {"Sr": "6 P at 3.13 Å [SrP₆ octahedron]", "Cd": "4 P (3 at 2.64 and 1 at 2.78 Å) and 3 Cd at 3.19 Å [CdP₄ tetrahedron]", "P": "4 Cd (3 at 2.64 and 1 at 2.78 Å) and 3 Sr at 3.13 Å"}, "shortest_distances_of_other_pairs_Å": {"Sr–Cd": 3.67}, "lowest_mixture_of_other_formulas": [{"formula": "Sr2Cd2P3", "space_group": "C2/m", "share_of_atoms": 0.7, "formation_energy_eV_per_atom": -0.889, "structure_is_from": "Alexandria"}, {"formula": "Cd3P2", "space_group": "P4_2/nmc", "share_of_atoms": 0.25, "formation_energy_eV_per_atom": -0.15, "structure_is_from": "the Materials Project"}, {"formula": "Cd", "share_of_atoms": 0.05}], "energy_above_that_mixture_meV_per_atom": -92}, "structure": {"cell": {"a": 4.355, "c": 7.301}, "sites": [["Sr", "1a", 0, 0, 0], ["Cd", "2d", "1/3", "2/3", 0.3652], ["P", "2d", "1/3", "2/3", 0.7457]], "relaxed_in": "r²SCAN", "before_relaxation": {"source": "a calculated one from the Materials Project", "space_group": "P-3m1", "cell": {"a": 4.36, "c": 7.312}, "sites": [["Sr", "1a", 0, 0, 0], ["Cd", "2d", "1/3", "2/3", 0.3651], ["P", "2d", "1/3", "2/3", 0.7457]]}}, "measured": ["The measured band gap is 1.29 eV, a direct gap, at 298 K, by photoluminescence, on a powder, taken here to be of the form with space group P-3m1 (Pike et al., Chemistry of Materials, 2025).", "A measured gap includes the effects of vibrations and of spin–orbit coupling, which usually narrow it, and an optical one is lower again by the exciton's binding. Where the gap is indirect, a value that isn't said to be direct or indirect may be the lowest direct gap."], "notes_on_the_results": {"notes": ["Through its 6 P, Sr shares edges with 6 Sr and 6 Cd, and corners with 12 Cd. Through its 4 P, Cd shares edges with 3 Sr and 3 Cd, and corners with 6 Sr and 6 Cd (Cd–P–Cd 111°).", "The relaxed crystal is itself among the listed phases, one from the Materials Project, and the Materials Project or the COD lists a sample in its space group.", "No moments survive from a start with parallel spins.", "The band gap is direct, at Γ."]}, "run_times": {"relaxation_and_ground_state": ["r²SCAN single point, 2 runs (5 atoms): 7 s (108 k-points, spin-polarised) and 8 s (375 k-points) on 4 vCPUs (AMD EPYC).", "r²SCAN relaxation (5 atoms, 108 k-points, 3 steps): 3 s on 4 vCPUs (AMD EPYC).", "r²SCAN single point with band energies, 4 runs (5 atoms, 108 k-points): from 3 s (bands at 6 k-points) to 6 s (bands at 7 k-points) on 4 vCPUs (AMD EPYC), summing to 17 s.", "Together these used 2.3 vCPU-minutes."]}}